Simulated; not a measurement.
{"formula": "RbH2SBr", "space_group": "Pmma", "property": "relaxed structure and formation energy", "method": {"name": "r²SCAN+rVV10", "program": "dft", "known_error": "On layered crystals in our tests, it missed measured formation enthalpies by 0.08 eV per atom and volumes by 1.9% on average. Its competing phases and elements may have used any of our builds. Put on one zero, their energies agreed within 0.13 meV per atom in nine of ten, but about one magnetic run in fifty ended in another state."}, "notes": ["The hull is built from a list of measured and predicted phases of these elements, in the same method. Most of those were relaxed by a learned potential and then loosely by DFT, which in a few left the potential's cell as it was.", "The formation energy leaves out zero-point energy, which matters with so much hydrogen.", "Our list of phases has no other structure of this formula, so none was compared.", "The gap in r²SCAN+rVV10 is typically 20 to 30% too narrow, by our tests."], "caution": "Some of these results are doubtful; see the notes after them.", "structure": {"cell": {"a": 9.423, "b": 4.913, "c": 5.766}, "sites": [["Rb", "2a", 0, 0, 0], ["H", "4k", 0.25, 0.2008, 0.3922], ["S", "2e", 0.25, 0, 0.5543], ["Br", "2f", 0.25, 0.5, 0.0406]], "relaxed_in": "r²SCAN+rVV10", "before_relaxation": {"source": "a calculated one, made by putting other elements into a structure from the Materials Project or the Crystallography Open Database and relaxing it with the learned potential PET-OMat", "space_group": "Pmma", "cell": {"a": 9.483, "b": 4.86, "c": 6.66}, "sites": [["Rb", "2a", 0, 0, 0], ["H", "4k", 0.25, 0.2019, 0.4569], ["S", "2e", 0.25, 0, 0.5991], ["Br", "2f", 0.25, 0.5, 0.1335]]}}, "values": {"formation_energy_eV_per_atom": -0.866, "energy_above_hull_meV_per_atom": 33, "cohesive_energy_eV_per_atom": 2.88, "band_gap_eV": 4.62, "gap_is_direct": true, "least_direct_gap_eV": 4.62, "density_g_per_cm3": 2.48, "volume_Å3_per_atom": 26.69, "magnetic_order": "none", "dimensions_of_bonding": 2, "is_polar": false, "nearest_neighbours_Å": {"H–S": 1.36, "H–Br": 2.5, "Rb–Br": 3.41}, "neighbours": {"Rb": "4 Br at 3.41 Å and 4 S (2 at 3.49 and 2 at 3.97 Å) [distorted RbBr₄S₄ cube]", "H": "1 S at 1.36 Å, facing 1 Br at 2.50 Å (S–H···Br 169°)", "S": "2 H at 1.36 Å (93° apart) and 4 Rb (2 at 3.49 and 2 at 3.97 Å, the nearest two 85° apart)", "Br": "2 H at 2.50 Å (bonded to other atoms) and 4 Rb at 3.41 Å"}, "lowest_mixture_of_other_formulas": [{"formula": "H2S", "space_group": "Pbcm", "share_of_atoms": 0.6, "formation_energy_eV_per_atom": -0.175, "structure_is_from": "the Materials Project"}, {"formula": "RbBr", "space_group": "Pm-3m", "share_of_atoms": 0.4, "formation_energy_eV_per_atom": -1.985, "structure_is_from": "the Materials Project"}], "energy_above_that_mixture_meV_per_atom": 33}, "notes_on_the_results": {"notes": ["DFT reaches this structure both by itself and after a learned potential has taken the relaxation's first steps. No distortion of lower symmetry was looked for, except any that an order of spins or orbitals brings, so the crystal may be unstable against one.", "The crystal's relaxation moved far from the starting structure.", "The strongest bonds, judged by their lengths, form layers, and the shortest contact between those is H–Br at 2.50 Å. Between atoms other than H it is S–Br at 3.85 Å.", "The formation energy is relative to bcc Rb, H₂ molecules, orthorhombic S₈ and solid Br₂.", "The RbBr in the mixture lies 3 meV per atom below its usual form, which is in space group Fm-3m (COD 9009737).", "No moments survive from a start with parallel spins.", "The band gap is direct, at Γ. The valence bands are as high at a point near k = (0.17, 0, 0), to within 0.01 eV. Here k is in the reciprocal axes of the conventional cell."]}, "run_times": {"relaxation_and_ground_state": ["r²SCAN+rVV10 single point, 2 runs (10 atoms, 36 k-points, spin-polarised): 14 to 15 s each on 4 vCPUs (Intel Xeon).", "r²SCAN+rVV10 relaxation, 3 runs (10 atoms): from 9 s (24 k-points, 2 steps) to 36 s (36 k-points, 9 steps) on 4 vCPUs (Intel Xeon), summing to 65 s.", "r²SCAN+rVV10 relaxation (10 atoms, 144 k-points, 2 steps): 6 s on 16 vCPUs (Intel Xeon).", "r²SCAN+rVV10 single point with band energies (10 atoms, 36 k-points, bands at 72 k-points): 6 s on 16 vCPUs (Intel Xeon).", "r²SCAN+rVV10 single point with band energies (10 atoms, 36 k-points, bands at 4 k-points): 11 s on 4 vCPUs (Intel Xeon).", "Together these used 10 vCPU-minutes."]}}